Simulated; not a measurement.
{"formula": "V3As2O9", "space_group": "P4bm", "property": "lattice thermal conductivity", "of": {"temperature_K": 300}, "method": {"name": "the phonons' Boltzmann equation with three-phonon, four-phonon and isotope scattering but none by spins, and wave-like tunnelling between branches, on forces from r²SCAN+U+rVV10", "program": "The DFT code, phono3py 4.13 and FourPhonon 1.3, with our own scripts for the force constants", "known_error": "In our test of r²SCAN near 300 K on 44 crystals that are bonded in three dimensions, it lay typically 13% above single crystals' measured values and 50% above polycrystals', and one in ten was off by a factor of 2. None of those was a metal or a magnet, or held hydrogen."}, "notes": ["The crystal is taken as perfectly ordered, and any mixing of its elements on one kind of site, as in a solid solution, would usually lower the conductivity, and greatly if their masses differ widely.", "The conductivity is a mean over directions, for the perfect lattice as it is at 0 K, whether or not that survives to this temperature.", "The force constants were fitted to the forces in 26 randomly displaced supercells, with Born charges found by perturbation theory with PBEsol+U, on the crystal as relaxed in that, with a U of 2.4 eV on V.", "The strongest bonds set the cubic forces' share, which says little of a loosely held atom.", "The carriers' medians are weighted by the heat that each mode carries, and that of the free path needn't be the product of the other two. These medians follow whichever modes still carry the heat, so more scattering can raise them.", "The carriers' speed along a direction is only its part that way, and the figures that name no direction are of the mean.", "Branches are counted from the lowest at each wavevector.", "The phonons' mesh has 225 wavevectors, and a listed mode's share of the heat is that of all its equivalent wavevectors together. The modes nearest Γ also stand for the longer waves that the mesh misses, so their shares, and those of the lowest frequencies, depend on the mesh.", "Tunnelling between branches is in the conductivity, and is left out of the shares of the heat and of the medians.", "The grains' walls are taken to scatter every phonon. The values by axis within one grain have the bulk crystal's tunnelling.", "An element's sites are numbered in the order in which the structure lists them.", "The heat capacity and the diffusivity too are the vibrations' alone.", "Wavevectors q are in the reciprocal axes of the conventional cell.", "The remaining notes are on the crystal's structure and ground state.", "r²SCAN+U+rVV10 can choose the wrong magnetic order, or give one to a crystal that really has none.", "A U can give moments to a compound with one d electron that really has none, as it does the metal SrVO₃, and VO₂, whose ions really pair."], "caution": "The crystal's structure or ground state is in some doubt; see the notes after the results.", "structure": {"cell": {"a": 9.048, "c": 4.178}, "sites": [["V", "2a", 0, 0, 0], ["V", "4c", 0.1136, 0.6136, 0.061], ["As", "4c", 0.298, 0.798, 0.6941], ["O", "2a", 0, 0, 0.3847], ["O", "4c", 0.1182, 0.6182, 0.4488], ["O", "4c", 0.4031, 0.9031, 0.9775], ["O", "8d", 0.1245, 0.8207, 0.9101]], "relaxed_in": "r²SCAN+U+rVV10 (U = 1 eV on V)", "starting_structure": "a calculated one from the Materials Project"}, "values": {"conductivity_W_per_m_K": 7.2, "conductivity_by_axis_W_per_m_K": {"a": 8.9, "b": 8.9, "c": 3.8}, "isotopically_pure_conductivity_W_per_m_K": 7.2, "conductivity_in_100_nm_grains_W_per_m_K": 4.2, "conductivity_by_axis_within_one_100_nm_grain_W_per_m_K": {"a": 5.0, "b": 5.0, "c": 2.8}, "frequency_below_which_heat_is_carried_in_100_nm_grains_cm-1": {"50%": 72, "90%": 288}, "percent_of_heat_by_the_lowest_three_branches_in_100_nm_grains": 56, "lattice_thermal_diffusivity_mm2_per_s": 2.9, "isochoric_heat_capacity_MJ_per_m3_K": 2.47, "heat_carriers": {"median_free_path_nm": 69, "median_speed_km_per_s": 3.5, "median_lifetime_ps": 15, "percent_of_heat_capacity_that_carries_half_the_heat": 0.49}, "heat_carriers_along_the_best_direction": {"median_speed_km_per_s": 3.2, "median_lifetime_ps": 17, "percent_of_heat_capacity_that_carries_half_the_heat": 0.23}, "heat_carriers_along_the_worst_direction": {"median_speed_km_per_s": 1.8, "median_lifetime_ps": 7.4, "percent_of_heat_capacity_that_carries_half_the_heat": 0.77}, "frequency_below_which_heat_is_carried_cm-1": {"50%": 65, "90%": 162}, "percent_of_heat_by_frequency_cm-1": {"0 to 50": 45, "50 to 100": 37, "100 to 150": 8, "150 to 200": 3, "200 to 250": 2, "250 to 300": 1, "300 to 350": 1, "over 350": 4}, "percent_of_heat_by_branch": {"1": 16, "2": 30, "3": 26, "4": 5, "5": 3, "6": 1, "7 to 84": 19}, "modes_that_carry_the_most_heat": [{"branch": 2, "at": "q = (1/5, 0, 0)", "equivalent_wavevectors": 4, "frequency_cm-1": 34, "speed_km_per_s": 4.5, "lifetime_ps": 79, "percent_of_heat": 8.6}, {"branch": 3, "at": "q = (1/5, 0, 0)", "equivalent_wavevectors": 4, "frequency_cm-1": 49, "speed_km_per_s": 6.4, "lifetime_ps": 40, "percent_of_heat": 8.6}, {"branch": 2, "at": "q = (1/5, 0, 1/9)", "equivalent_wavevectors": 8, "frequency_cm-1": 43, "speed_km_per_s": 4.0, "lifetime_ps": 31, "percent_of_heat": 5.1}, {"branch": 2, "at": "q = (1/5, 1/5, 0)", "equivalent_wavevectors": 4, "frequency_cm-1": 41, "speed_km_per_s": 3.8, "lifetime_ps": 65, "percent_of_heat": 4.4}, {"branch": 3, "at": "q = (1/5, 0, 1/9)", "equivalent_wavevectors": 8, "frequency_cm-1": 65, "speed_km_per_s": 5.6, "lifetime_ps": 13, "percent_of_heat": 4.4}, {"branch": 1, "at": "q = (1/5, 0, 0)", "equivalent_wavevectors": 4, "frequency_cm-1": 24, "speed_km_per_s": 3.3, "lifetime_ps": 77, "percent_of_heat": 4.4}, {"branch": 3, "at": "q = (1/5, 1/5, 0)", "equivalent_wavevectors": 4, "frequency_cm-1": 73, "speed_km_per_s": 6.4, "lifetime_ps": 18, "percent_of_heat": 3.5}, {"branch": 3, "at": "q = (2/5, 1/5, 1/9)", "equivalent_wavevectors": 16, "frequency_cm-1": 72, "speed_km_per_s": 3.6, "lifetime_ps": 15, "percent_of_heat": 2.9}], "heat_capacity_weighted_anharmonic_linewidth_percent_of_frequency": 1.4, "cubic_forces_at_classical_thermal_displacements_percent_of_harmonic": 15, "four_phonon_percent_of_heat_carrying_phonons_scattering": 6, "tunnelling_percent_of_conductivity": 6}, "ground_state": {"method": "r²SCAN+U+rVV10", "program": "dft", "energy_above_hull_meV_per_atom": 28, "magnetic_order": "antiferromagnetic", "kind_of_order_is_decided_in_this_method": false}, "notes_on_the_results": {"notes": ["The forces are those of the antiferromagnetic state that was calculated, at 0 K. Its spins or orbitals then have less symmetry than the crystal, so the fit averages the force constants over their domains, and misses the harmonic forces by 0.5%. Heat that the spins carry is left out, and so is their scattering of phonons. That scattering would lower the lattice's part, above all where the spins are disordered. In our test at 300 K, MnF₂, MnO and MnTe, and NiO and Fe₂O₃ with a U, came out at 0.7 to 1.4 times their measured conductivities, but Cr₂O₃ at 3.4 times.", "The conductivity would be 7% higher without four-phonon scattering, and unchanged in the relaxation-time approximation.", "Our own correction for the longest sound waves, which phono3py's mesh samples poorly, gives 17% of the conductivity.", "Tunnelling isn't calculated again for the mean values without four-phonon scattering, with one isotope of each element and in grains, but is held at 0.42 W/(m K).", "By the fitted force constants, the lowest optical mode at Γ is 103 cm⁻¹, with 38% of its kinetic energy on V (38% on V2), 36% on O (15% on O2 and 11% on O3) and 26% on As; and the lowest mode of the waves that double the cell, at X, is 59 cm⁻¹, moving the atoms mostly along c, with 35% of its kinetic energy on As, 33% on V (22% on V2 and 10% on V1) and 32% on O (14% on O4).", "A separate calculation of its harmonic spectrum, by frozen waves, found no imaginary mode at its own wavevectors.", "The remaining notes are on the crystal's structure and ground state.", "The crystal lies 28 meV per atom above another structure of this formula, one from the Materials Project in space group Cm.", "The magnetic order is undecided, since the lowest states are too close to rank with confidence."]}, "run_times": {"this_property": ["Drawing of randomly displaced supercells: 5 s on 4 vCPUs (AMD EPYC).", "r²SCAN+U+rVV10 single point, 30 runs (spin-polarised): from 68 s (168 atoms, 2 k-points) to 4.3 min (280 atoms, 2 k-points) on 16 vCPUs (AMD EPYC), summing to 75 min.", "PBEsol+U single point, 2 runs (56 atoms, 12 k-points, spin-polarised): 20 to 29 s each on 16 vCPUs (AMD EPYC).", "PBEsol+U search for the lowest filling of the orbitals (56 atoms, 6 k-points, spin-polarised, light settings): 65 s on 4 vCPUs (AMD EPYC).", "PBEsol+U relaxation, 3 runs (56 atoms, spin-polarised): from 39 s (12 k-points, 4 steps) to 86 s (64 k-points, 2 steps) on 16 vCPUs (AMD EPYC), summing to 3.1 min.", "PBEsol+U single point with band energies, 3 runs (56 atoms, 64 k-points, spin-polarised): from 1.9 min (bands at 27 k-points) to 3.8 min (bands at 38 k-points) on 16 vCPUs (AMD EPYC), summing to 7.7 min.", "PBEsol+U DFPT permittivity and Born charges with their ground state (56 atoms, 24 k-points, 64-point k-mesh for the field's response in a reduced basis, spin-polarised): 19 min on 32 vCPUs (AMD EPYC).", "phono3py and FourPhonon, phonon Boltzmann transport with three-phonon scattering and randomly sampled four-phonon processes, after a fit of force constants to given forces (28 atoms, 225 three-phonon q-points): 5.8 min on 16 vCPUs (AMD EPYC).", "Together these used 35 vCPU-hours."]}}